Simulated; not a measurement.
{"material": "amorphous NbSmO₄ on Ge", "family": "amorphous insulators on silicon, germanium and other cubic channels", "design": {"channel": "Ge", "host": "Sm", "guest": "Nb", "share": 0.5, "nitrogen": 0}, "what": "one periodic stack of amorphous NbSmO₄ and Ge(001), with two interfaces", "formula": "Nb20Sm20Ge88O96", "method": "A stack is periodic, with two abrupt interfaces on Ge(001), and has no native oxide, interlayer, hydrogen or fixed charge. The insulator has just enough extra anions to take the electrons of the faces' cut bonds. The insulator was melted and quenched between the faces by the learned potential PET-MAD, with every mass set to 25 u, under restraints that keep the channel whole, its back bonds free of anions, the anions apart and the film unpolarised. Then r²SCAN relaxed it for up to about eight steps at one k-point, with the channel's inner planes held, and lined up the two sides by the potentials at their atoms. The insulator's edges are medians over 6 cells of the glass alone, which PET-MAD quenched and r²SCAN relaxed. They are from PBE0 with 1/ε∞ of exact exchange, in one snapshot of PET-MAD's zero-point and 300 K vibrations. The channel's edges are HSE06's at r²SCAN's lattice, with the valence edge raised as spin–orbit coupling raises r²SCAN's. The code is our DFT code, but for the channel's lattice and spin–orbit shift and the glass's ε∞, which are VASP's.", "check_against_measurements": {"summary": "This method failed its check, against internal photoemission from one group on 12 channels and photoemission from seven groups on silicon. Between channels, a change in the insulator's conduction edge over the channel's valence edge was 0.68 eV off (root mean square), where 0.5 was allowed and predicting no change gives 0.70. A change of insulator was 0.69 eV off for electrons, against 0.64, and 0.87 for holes, against 0.92. Without silica, both were about twice as far off as predicting no change. Against internal photoemission, the conduction edges of insulators other than silica lay 0.5 eV too low on silicon, on average, and 0.5 eV too high on germanium. Barriers for holes were 0.7 eV too high on average, and Al₂O₃'s and HfO₂'s on silicon 0.9 to 2.3 eV too high. Nine of the alloy channels weren't compared, SiGe among them. The channel's gap, which the barrier for electrons subtracts, is unchecked, as are the density, the permittivity and the bonds.", "properties": {}}, "known_limit": "Where our DFT code holds a lanthanide's 4f shell in the core, it uses pslibrary's PAW files with an added f projector. That projector was set by agreement with VASP, so a repeat in VASP isn't wholly independent.", "caveats": ["The potential feels no long-range field, and it sets where the ions near the interface end up, and so the interface's dipole. Melting eight pairs again in r²SCAN moved their mean barriers by up to 0.7 eV, and the standard errors leave that out.", "A stack has a gap if r²SCAN gives it over 0.3 eV at its one k-point. The others are averaged in, and the mean is unsound if they are the majority.", "The learned potential treated Sm as Y. DFT has Sm with its 4f shell in the core, so the edges leave out any 4f levels.", "By our own rule, a cell is partly crystallised if its cations' strongest Bragg peak is over half a perfect crystal's. Glassy ones have 0.15 to 0.4 of it, and some lie between.", "The hybrid's gaps of these glasses can miss those of real films by about 2 eV either way. Silica's is 9.9 eV against a measured 8.9 (Afanas'ev and Stesmans, 2000)."], "this_stack": {"electron_barrier_ev": 2.071, "hole_barrier_ev": 2.754, "r2scan_gap_at_one_k_point_ev": 0.87}, "mean_of_all_stacks": {"electron_barrier_ev": 1.969, "hole_barrier_ev": 2.855, "percent_with_a_gap": 100.0}, "partly_crystallised": false, "strongest_bragg_peak_of_the_cations": 0.237, "mean_atom_of_the_channel_faces": {"bonds_to_insulator_anions": 2.062, "bonds_to_insulator_cations": 0.062, "bonds_along_the_face": 0.0, "share_with_under_four_bonds": 0.0}, "largest_force_left_ev_angstrom": 0.304, "quench_ps": 13.8, "structure_from_learned_potential": {"lattice_angstrom": [[11.361, 0.0, 0.0], [0.0, 11.361, 0.0], [0.0, 0.0, 33.073]], "sites_fractional": [["Ge", 0.0132, 0.0037, 0.4216], ["Ge", 0.1979, 0.247, 0.447], ["Ge", 0.9933, 0.5167, 0.4285], ["Ge", 0.2037, 0.7405, 0.434], ["Ge", 0.4919, 0.035, 0.4329], ["Ge", 0.7204, 0.2508, 0.433], ["Ge", 0.5158, 0.5093, 0.4283], ["Ge", 0.7431, 0.7285, 0.4324], ["Ge", 0.1202, 0.3765, 0.3915], ["Ge", 0.3487, 0.1424, 0.3887], ["Ge", 0.1253, 0.8669, 0.3801], ["Ge", 0.364, 0.6305, 0.3944], ["Ge", 0.619, 0.3746, 0.3821], ["Ge", 0.8655, 0.1322, 0.3901], ["Ge", 0.6188, 0.8822, 0.3956], ["Ge", 0.8668, 0.6258, 0.3825], ["Ge", 0.9974, 0.2515, 0.3462], ["Ge", 0.2539, 0.0018, 0.343], ["Ge", 0.9943, 0.746, 0.3411], ["Ge", 0.2507, 0.4995, 0.3474], ["Ge", 0.4916, 0.2428, 0.3435], ["Ge", 0.7455, 0.9981, 0.3471], ["Ge", 0.4973, 0.7531, 0.3488], ["Ge", 0.7472, 0.4971, 0.3416], ["Ge", 0.125, 0.125, 0.3006], ["Ge", 0.375, 0.375, 0.3006], ["Ge", 0.125, 0.625, 0.3006], ["Ge", 0.375, 0.875, 0.3006], ["Ge", 0.625, 0.125, 0.3006], ["Ge", 0.875, 0.375, 0.3006], ["Ge", 0.625, 0.625, 0.3006], ["Ge", 0.875, 0.875, 0.3006], ["Ge", 0.0, 0.0, 0.2576], ["Ge", 0.25, 0.25, 0.2576], ["Ge", 0.0, 0.5, 0.2576], ["Ge", 0.25, 0.75, 0.2576], ["Ge", 0.5, 0.0, 0.2576], ["Ge", 0.75, 0.25, 0.2576], ["Ge", 0.5, 0.5, 0.2576], ["Ge", 0.75, 0.75, 0.2576], ["Ge", 0.125, 0.375, 0.2147], ["Ge", 0.375, 0.125, 0.2147], ["Ge", 0.125, 0.875, 0.2147], ["Ge", 0.375, 0.625, 0.2147], ["Ge", 0.625, 0.375, 0.2147], ["Ge", 0.875, 0.125, 0.2147], ["Ge", 0.625, 0.875, 0.2147], ["Ge", 0.875, 0.625, 0.2147], ["Ge", 0.0, 0.25, 0.1718], ["Ge", 0.25, 0.0, 0.1718], ["Ge", 0.0, 0.75, 0.1718], ["Ge", 0.25, 0.5, 0.1718], ["Ge", 0.5, 0.25, 0.1718], ["Ge", 0.75, 0.0, 0.1718], ["Ge", 0.5, 0.75, 0.1718], ["Ge", 0.75, 0.5, 0.1718], ["Ge", 0.125, 0.125, 0.1288], ["Ge", 0.375, 0.375, 0.1288], ["Ge", 0.125, 0.625, 0.1288], ["Ge", 0.375, 0.875, 0.1288], ["Ge", 0.625, 0.125, 0.1288], ["Ge", 0.875, 0.375, 0.1288], ["Ge", 0.625, 0.625, 0.1288], ["Ge", 0.875, 0.875, 0.1288], ["Ge", 0.0054, 0.9978, 0.0849], ["Ge", 0.2453, 0.2551, 0.0867], ["Ge", 0.9996, 0.503, 0.0856], ["Ge", 0.2528, 0.7512, 0.0842], ["Ge", 0.5067, 0.9983, 0.0848], ["Ge", 0.7529, 0.2464, 0.0856], ["Ge", 0.5035, 0.5028, 0.0854], ["Ge", 0.7497, 0.7459, 0.085], ["Ge", 0.1328, 0.391, 0.0426], ["Ge", 0.3723, 0.1274, 0.0479], ["Ge", 0.1329, 0.8777, 0.0399], ["Ge", 0.3915, 0.6394, 0.042], ["Ge", 0.6306, 0.374, 0.0448], ["Ge", 0.8809, 0.1244, 0.0428], ["Ge", 0.637, 0.8755, 0.0404], ["Ge", 0.867, 0.613, 0.0419], ["Ge", 0.0244, 0.2416, 0.0045], ["Ge", 0.2769, 0.9992, 0.9999], ["Ge", 0.9791, 0.7623, 0.005], ["Ge", 0.2825, 0.5022, 0.0008], ["Ge", 0.4739, 0.2751, 0.0089], ["Ge", 0.7872, 0.9778, 0.9979], ["Ge", 0.4981, 0.7777, 0.9942], ["Ge", 0.7483, 0.4777, 0.9942], ["O", 0.3337, 0.519, 0.7309], ["O", 0.3283, 0.2565, 0.4733], ["O", 0.3395, 0.2793, 0.7277], ["O", 0.552, 0.9601, 0.7667], ["O", 0.6045, 0.1435, 0.7111], ["O", 0.5966, 0.1541, 0.4452], ["Nb", 0.8562, 0.5532, 0.8186], ["O", 0.9697, 0.4137, 0.8326], ["O", 0.1791, 0.8962, 0.8515], ["O", 0.1892, 0.8149, 0.9339], ["O", 0.2655, 0.2882, 0.9279], ["Sm", 0.6794, 0.646, 0.9076], ["O", 0.3498, 0.7457, 0.5318], ["O", 0.3505, 0.9649, 0.5828], ["O", 0.0036, 0.177, 0.7998], ["O", 0.1847, 0.8283, 0.4773], ["O", 0.3748, 0.1263, 0.6704], ["O", 0.8749, 0.5015, 0.6432], ["O", 0.8191, 0.7077, 0.4789], ["Sm", 0.2823, 0.5925, 0.6721], ["O", 0.0957, 0.2604, 0.4912], ["Sm", 0.0023, 0.7621, 0.5024], ["O", 0.8217, 0.5405, 0.8751], ["O", 0.4561, 0.32, 0.8836], ["O", 0.9644, 0.9619, 0.4723], ["O", 0.0105, 0.891, 0.7407], ["O", 0.2923, 0.0536, 0.9486], ["O", 0.4113, 0.7342, 0.8139], ["O", 0.0015, 0.2697, 0.9513], ["O", 0.7679, 0.8905, 0.7709], ["Nb", 0.1363, 0.1739, 0.9257], ["O", 0.0663, 0.2473, 0.879], ["Nb", 0.0874, 0.3062, 0.8169], ["O", 0.0256, 0.6652, 0.9655], ["Sm", 0.6855, 0.2148, 0.9292], ["Nb", 0.2466, 0.9349, 0.9007], ["O", 0.9352, 0.8633, 0.5538], ["Nb", 0.6784, 0.0412, 0.7474], ["O", 0.8362, 0.4923, 0.5466], ["O", 0.4042, 0.8828, 0.8915], ["Sm", 0.9673, 0.3639, 0.5308], ["Nb", 0.036, 0.3592, 0.6474], ["O", 0.506, 0.3065, 0.5618], ["O", 0.6288, 0.4603, 0.6258], ["Sm", 0.3091, 0.4508, 0.8827], ["O", 0.5783, 0.6248, 0.758], ["Sm", 0.6197, 0.9233, 0.9052], ["O", 0.8705, 0.6877, 0.7227], ["Nb", 0.4287, 0.7214, 0.8675], ["O", 0.7458, 0.4508, 0.7908], ["Sm", 0.7136, 0.5065, 0.4969], ["O", 0.2058, 0.9835, 0.6847], ["Nb", 0.0367, 0.0967, 0.5042], ["O", 0.5638, 0.9708, 0.6428], ["O", 0.5123, 0.2199, 0.9608], ["O", 0.2151, 0.8377, 0.7724], ["Sm", 0.7524, 0.5739, 0.5958], ["O", 0.2686, 0.5621, 0.9519], ["O", 0.1368, 0.3692, 0.7657], ["O", 0.6099, 0.3991, 0.715], ["O", 0.7633, 0.9912, 0.6996], ["O", 0.2813, 0.1072, 0.8794], ["O", 0.392, 0.3961, 0.9914], ["Nb", 0.6843, 0.0647, 0.6549], ["O", 0.6492, 0.2242, 0.6421], ["Nb", 0.8234, 0.1246, 0.837], ["O", 0.5957, 0.5478, 0.5542], ["Sm", 0.9363, 0.3881, 0.9011], ["Nb", 0.2632, 0.6456, 0.5619], ["O", 0.4463, 0.0255, 0.4838], ["O", 0.9236, 0.1729, 0.5326], ["O", 0.6776, 0.59, 0.9694], ["Sm", 0.7497, 0.3743, 0.6685], ["O", 0.4675, 0.4059, 0.7919], ["O", 0.7169, 0.0218, 0.8554], ["Sm", 0.0888, 0.9921, 0.7977], ["O", 0.0841, 0.0184, 0.915], ["O", 0.8989, 0.8779, 0.9793], ["O", 0.3381, 0.789, 0.6919], ["O", 0.1066, 0.4881, 0.9032], ["Nb", 0.8946, 0.8774, 0.6072], ["O", 0.4034, 0.437, 0.6392], ["Nb", 0.1333, 0.6439, 0.9221], ["O", 0.9192, 0.4606, 0.4704], ["Sm", 0.3167, 0.9341, 0.5233], ["O", 0.7557, 0.1471, 0.7839], ["O", 0.911, 0.2823, 0.6719], ["O", 0.8041, 0.2469, 0.8763], ["O", 0.9872, 0.6197, 0.7921], ["O", 0.5919, 0.7786, 0.86], ["O", 0.1458, 0.2499, 0.6714], ["Nb", 0.901, 0.7907, 0.7659], ["O", 0.5173, 0.4394, 0.4757], ["Nb", 0.5961, 0.4702, 0.7655], ["O", 0.3916, 0.8914, 0.9927], ["O", 0.9838, 0.8305, 0.8162], ["Nb", 0.4927, 0.4479, 0.5869], ["O", 0.1442, 0.0293, 0.5354], ["O", 0.0169, 0.8384, 0.6393], ["O", 0.7319, 0.0422, 0.9526], ["Nb", 0.1981, 0.8412, 0.7167], ["O", 0.2747, 0.6937, 0.6149], ["O", 0.7832, 0.375, 0.954], ["Sm", 0.9672, 0.6608, 0.6683], ["O", 0.3466, 0.5015, 0.5609], ["O", 0.2484, 0.3224, 0.8319], ["O", 0.2671, 0.6605, 0.8793], ["Nb", 0.2966, 0.4264, 0.7738], ["Nb", 0.2418, 0.156, 0.706], ["O", 0.9481, 0.0281, 0.8493], ["O", 0.0382, 0.701, 0.8796], ["O", 0.0384, 0.3462, 0.5926], ["Sm", 0.4992, 0.2563, 0.497], ["Sm", 0.3687, 0.9433, 0.6433], ["O", 0.6356, 0.6111, 0.4429], ["O", 0.549, 0.7717, 0.9439], ["O", 0.1352, 0.1416, 0.9883], ["O", 0.1966, 0.0966, 0.7552], ["O", 0.1078, 0.6459, 0.5424], ["Sm", 0.1533, 0.7074, 0.8212], ["O", 0.1288, 0.0952, 0.4456], ["O", 0.4896, 0.5748, 0.8832], ["O", 0.1302, 0.6983, 0.7023], ["O", 0.2554, 0.5394, 0.8115], ["O", 0.1065, 0.5055, 0.6615], ["Sm", 0.9491, 0.8705, 0.8875], ["Sm", 0.4754, 0.2873, 0.6786], ["O", 0.7183, 0.3124, 0.4823], ["O", 0.7718, 0.6888, 0.8075], ["O", 0.8087, 0.02, 0.6179], ["O", 0.8093, 0.7432, 0.6208], ["Sm", 0.5999, 0.7892, 0.7931], ["Nb", 0.4051, 0.189, 0.9084], ["O", 0.7812, 0.8098, 0.9058], ["O", 0.0814, 0.6408, 0.4483], ["O", 0.5433, 0.1014, 0.899]]}, "structure_after_r2scan": {"lattice_angstrom": [[11.361, 0.0, 0.0], [0.0, 11.361, 0.0], [0.0, 0.0, 33.073]], "sites_fractional": [["Ge", 0.0168, 0.9983, 0.4185], ["Ge", 0.1859, 0.2375, 0.4436], ["Ge", 0.9954, 0.5196, 0.4265], ["Ge", 0.2102, 0.7433, 0.4289], ["Ge", 0.5051, 0.0472, 0.4292], ["Ge", 0.7324, 0.2564, 0.4314], ["Ge", 0.5144, 0.5039, 0.4241], ["Ge", 0.7327, 0.7303, 0.4292], ["Ge", 0.1158, 0.3737, 0.3905], ["Ge", 0.3525, 0.1496, 0.3882], ["Ge", 0.1291, 0.8686, 0.3769], ["Ge", 0.365, 0.627, 0.3921], ["Ge", 0.625, 0.3738, 0.3807], ["Ge", 0.8704, 0.131, 0.3892], ["Ge", 0.6194, 0.8866, 0.3933], ["Ge", 0.8647, 0.6281, 0.3823], ["Ge", 0.9974, 0.2507, 0.3445], ["Ge", 0.2587, 0.0066, 0.342], ["Ge", 0.9945, 0.7457, 0.3401], ["Ge", 0.2476, 0.4976, 0.3463], ["Ge", 0.4946, 0.2442, 0.3422], ["Ge", 0.7479, 0.0001, 0.3456], ["Ge", 0.4978, 0.7526, 0.3475], ["Ge", 0.749, 0.4992, 0.3404], ["Ge", 0.125, 0.125, 0.3006], ["Ge", 0.375, 0.375, 0.3006], ["Ge", 0.125, 0.625, 0.3006], ["Ge", 0.375, 0.875, 0.3006], ["Ge", 0.625, 0.125, 0.3006], ["Ge", 0.875, 0.375, 0.3006], ["Ge", 0.625, 0.625, 0.3006], ["Ge", 0.875, 0.875, 0.3006], ["Ge", 0.0, 0.0, 0.2576], ["Ge", 0.25, 0.25, 0.2576], ["Ge", 0.0, 0.5, 0.2576], ["Ge", 0.25, 0.75, 0.2576], ["Ge", 0.5, 0.0, 0.2576], ["Ge", 0.75, 0.25, 0.2576], ["Ge", 0.5, 0.5, 0.2576], ["Ge", 0.75, 0.75, 0.2576], ["Ge", 0.125, 0.375, 0.2147], ["Ge", 0.375, 0.125, 0.2147], ["Ge", 0.125, 0.875, 0.2147], ["Ge", 0.375, 0.625, 0.2147], ["Ge", 0.625, 0.375, 0.2147], ["Ge", 0.875, 0.125, 0.2147], ["Ge", 0.625, 0.875, 0.2147], ["Ge", 0.875, 0.625, 0.2147], ["Ge", 0.0, 0.25, 0.1718], ["Ge", 0.25, 0.0, 0.1718], ["Ge", 0.0, 0.75, 0.1718], ["Ge", 0.25, 0.5, 0.1718], ["Ge", 0.5, 0.25, 0.1718], ["Ge", 0.75, 0.0, 0.1718], ["Ge", 0.5, 0.75, 0.1718], ["Ge", 0.75, 0.5, 0.1718], ["Ge", 0.125, 0.125, 0.1288], ["Ge", 0.375, 0.375, 0.1288], ["Ge", 0.125, 0.625, 0.1288], ["Ge", 0.375, 0.875, 0.1288], ["Ge", 0.625, 0.125, 0.1288], ["Ge", 0.875, 0.375, 0.1288], ["Ge", 0.625, 0.625, 0.1288], ["Ge", 0.875, 0.875, 0.1288], ["Ge", 0.0073, 0.9955, 0.0846], ["Ge", 0.2448, 0.2519, 0.087], ["Ge", 0.9988, 0.5023, 0.0865], ["Ge", 0.2516, 0.7528, 0.085], ["Ge", 0.5068, 0.9972, 0.0844], ["Ge", 0.7519, 0.2462, 0.0863], ["Ge", 0.5056, 0.4995, 0.0868], ["Ge", 0.7501, 0.7449, 0.0853], ["Ge", 0.1231, 0.3816, 0.0438], ["Ge", 0.3697, 0.1248, 0.0465], ["Ge", 0.1329, 0.8739, 0.0378], ["Ge", 0.3896, 0.6337, 0.0456], ["Ge", 0.625, 0.3678, 0.0444], ["Ge", 0.8779, 0.1222, 0.0438], ["Ge", 0.6313, 0.8665, 0.0396], ["Ge", 0.87, 0.6143, 0.042], ["Ge", 0.0173, 0.2358, 0.0034], ["Ge", 0.286, 0.9854, 0.9993], ["Ge", 0.9765, 0.7616, 0.0024], ["Ge", 0.2726, 0.4985, 0.0088], ["Ge", 0.461, 0.2796, 0.0076], ["Ge", 0.7824, 0.9751, 0.001], ["Ge", 0.497, 0.7527, 0.9941], ["Ge", 0.7358, 0.4918, 0.9983], ["O", 0.3288, 0.5062, 0.7291], ["O", 0.3013, 0.2614, 0.4766], ["O", 0.3255, 0.2675, 0.726], ["O", 0.5421, 0.9611, 0.761], ["O", 0.6262, 0.147, 0.7053], ["O", 0.6099, 0.1629, 0.4468], ["Nb", 0.8437, 0.5457, 0.8145], ["O", 0.9641, 0.4127, 0.8294], ["O", 0.1725, 0.8862, 0.8514], ["O", 0.1772, 0.8099, 0.9321], ["O", 0.2621, 0.2784, 0.9262], ["Sm", 0.6693, 0.6179, 0.9129], ["O", 0.3641, 0.7427, 0.5261], ["O", 0.3444, 0.9574, 0.5773], ["O", 0.9764, 0.1696, 0.8003], ["O", 0.1845, 0.8188, 0.4743], ["O", 0.3632, 0.1102, 0.6696], ["O", 0.8654, 0.4691, 0.6464], ["O", 0.796, 0.7121, 0.4776], ["Sm", 0.2723, 0.5866, 0.6696], ["O", 0.0648, 0.2482, 0.482], ["Sm", 0.9981, 0.7355, 0.4981], ["O", 0.8095, 0.5351, 0.8701], ["O", 0.4494, 0.3009, 0.8776], ["O", 0.9632, 0.9486, 0.4676], ["O", 0.001, 0.8797, 0.7391], ["O", 0.2962, 0.0406, 0.9485], ["O", 0.3928, 0.7236, 0.8186], ["O", 0.9797, 0.2594, 0.9506], ["O", 0.7609, 0.8904, 0.7716], ["Nb", 0.1277, 0.1726, 0.9241], ["O", 0.0613, 0.2448, 0.8773], ["Nb", 0.0708, 0.2971, 0.8109], ["O", 0.9962, 0.6776, 0.9574], ["Sm", 0.6837, 0.2166, 0.9331], ["Nb", 0.2404, 0.9295, 0.9], ["O", 0.9437, 0.8484, 0.552], ["Nb", 0.6763, 0.0324, 0.745], ["O", 0.8244, 0.4949, 0.5474], ["O", 0.3967, 0.8741, 0.8913], ["Sm", 0.9404, 0.3512, 0.5244], ["Nb", 0.019, 0.3498, 0.6425], ["O", 0.4863, 0.2926, 0.5631], ["O", 0.6104, 0.4268, 0.6275], ["Sm", 0.3006, 0.4319, 0.8732], ["O", 0.5585, 0.6186, 0.7584], ["Sm", 0.6105, 0.9109, 0.9087], ["O", 0.8498, 0.6813, 0.7229], ["Nb", 0.4247, 0.7068, 0.8719], ["O", 0.7297, 0.4453, 0.7878], ["Sm", 0.7004, 0.5219, 0.4964], ["O", 0.1873, 0.9766, 0.683], ["Nb", 0.0255, 0.0836, 0.5008], ["O", 0.5558, 0.9446, 0.6412], ["O", 0.4996, 0.2247, 0.9595], ["O", 0.2103, 0.8387, 0.7703], ["Sm", 0.7381, 0.5559, 0.6004], ["O", 0.2302, 0.5802, 0.9664], ["O", 0.1163, 0.3617, 0.7601], ["O", 0.5889, 0.3919, 0.7149], ["O", 0.7519, 0.9667, 0.6977], ["O", 0.2748, 0.0982, 0.8785], ["O", 0.3796, 0.4005, 0.9895], ["Nb", 0.6784, 0.0388, 0.651], ["O", 0.642, 0.1914, 0.633], ["Nb", 0.8099, 0.1092, 0.8376], ["O", 0.5822, 0.5389, 0.5567], ["Sm", 0.9295, 0.3902, 0.8993], ["Nb", 0.2765, 0.6521, 0.5593], ["O", 0.4503, 0.0372, 0.4794], ["O", 0.9092, 0.1497, 0.5299], ["O", 0.6472, 0.6067, 0.9816], ["Sm", 0.7378, 0.3276, 0.6714], ["O", 0.4491, 0.3948, 0.7919], ["O", 0.7025, 0.0025, 0.8537], ["Sm", 0.0781, 0.9871, 0.799], ["O", 0.0819, 0.0162, 0.9151], ["O", 0.8974, 0.8839, 0.9808], ["O", 0.3178, 0.7806, 0.692], ["O", 0.1103, 0.4759, 0.9061], ["Nb", 0.9053, 0.8608, 0.6053], ["O", 0.3833, 0.4308, 0.6367], ["Nb", 0.1291, 0.6345, 0.9228], ["O", 0.9422, 0.5054, 0.476], ["Sm", 0.3128, 0.9344, 0.5156], ["O", 0.7443, 0.136, 0.784], ["O", 0.9103, 0.2493, 0.667], ["O", 0.7938, 0.2343, 0.876], ["O", 0.9738, 0.6142, 0.788], ["O", 0.5859, 0.7581, 0.8618], ["O", 0.1423, 0.2489, 0.6666], ["Nb", 0.8887, 0.7815, 0.7658], ["O", 0.5217, 0.4296, 0.4715], ["Nb", 0.576, 0.463, 0.7648], ["O", 0.401, 0.8798, 0.9958], ["O", 0.9741, 0.8199, 0.8152], ["Nb", 0.4777, 0.4356, 0.5868], ["O", 0.1393, 0.0312, 0.5326], ["O", 0.0258, 0.8233, 0.6391], ["O", 0.724, 0.0368, 0.9559], ["Nb", 0.1765, 0.8342, 0.716], ["O", 0.2978, 0.7038, 0.6124], ["O", 0.7631, 0.4164, 0.95], ["Sm", 0.9563, 0.6443, 0.6693], ["O", 0.3404, 0.4992, 0.5584], ["O", 0.2333, 0.2918, 0.8228], ["O", 0.2627, 0.6431, 0.8823], ["Nb", 0.2836, 0.4043, 0.7683], ["Nb", 0.2224, 0.145, 0.7015], ["O", 0.9357, 0.0165, 0.8524], ["O", 0.0333, 0.6815, 0.8773], ["O", 0.0193, 0.3331, 0.5884], ["Sm", 0.4778, 0.2465, 0.497], ["Sm", 0.3546, 0.9227, 0.6392], ["O", 0.6211, 0.6176, 0.4385], ["O", 0.5181, 0.745, 0.941], ["O", 0.1328, 0.145, 0.9863], ["O", 0.1674, 0.1022, 0.7511], ["O", 0.1207, 0.6506, 0.543], ["Sm", 0.1524, 0.6951, 0.8194], ["O", 0.1376, 0.0802, 0.4433], ["O", 0.4806, 0.5541, 0.8837], ["O", 0.1178, 0.6826, 0.7062], ["O", 0.2391, 0.5137, 0.8095], ["O", 0.0971, 0.4967, 0.6556], ["Sm", 0.9437, 0.8523, 0.8929], ["Sm", 0.4615, 0.2775, 0.674], ["O", 0.764, 0.3301, 0.4774], ["O", 0.7609, 0.6842, 0.8043], ["O", 0.8075, 0.9929, 0.6161], ["O", 0.8183, 0.7278, 0.6199], ["Sm", 0.5841, 0.7869, 0.7935], ["Nb", 0.4012, 0.1776, 0.907], ["O", 0.7694, 0.7891, 0.9115], ["O", 0.0923, 0.6413, 0.4392], ["O", 0.5443, 0.0973, 0.9014]]}, "definitions": "The barrier for holes is the channel's valence edge less the insulator's, and that for electrons is the insulator's conduction edge less the channel's. By our own rule, the glass's valence edge passes over one filled level for every 20 anions, which in oxides usually puts it 0.2 to 0.7 eV under the highest, and with nitrogen can put it further. Its conduction edge passes over up to as many empty levels that are spread over fewer than ten atoms.", "run_times": ["r²SCAN and HSE06 on the channel's crystal in our DFT code (8 atoms): 44 s on 16 vCPUs (Intel Xeon).", "melt, quench and vibrations of the glass with PET-MAD, 6 runs (96 atoms): 1,449 to 2,962 s each on 4 vCPUs (AMD EPYC).", "r²SCAN relaxation of the glass in our DFT code, 6 runs (96 atoms): 382 to 1,274 s each on 16 vCPUs (Intel Xeon).", "levels of the glass in our DFT code, once with HSE06 and twice with dielectric-dependent PBE0, 6 runs (96 atoms): 202 to 766 s each on 16 vCPUs (AMD EPYC, Intel Xeon).", "melt and quench of the insulator on the channel with PET-MAD, 10 runs (224 atoms): 546 to 1,576 s each on 16 vCPUs (AMD EPYC, Intel Xeon).", "r²SCAN relaxation of the stack in our DFT code, 10 runs (224 atoms): 318 to 678 s each on 16 vCPUs (AMD EPYC, Intel Xeon)."]}